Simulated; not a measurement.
{"formula": "Cu2CoSnS4", "space_group": "I-42m", "property": "barrier to an ion's migration", "of": {"ion": "Cu", "charge": 1, "mechanism": "interstitial", "path": "the easiest"}, "method": {"name": "r²SCAN in a supercell, on paths from nudged elastic bands in the learned potential PET-OMat", "program": "The DFT code, with UPET 0.3.1 and ASE 3.30 for the paths", "known_error": "For insulators' own interstitials we have compared only four barriers with measurements, and plain r²SCAN was 0.2 to 0.4 eV too low for F in three fluorites, and 0.06 for Ag in AgBr; none of those tests was on a magnet."}, "notes": ["The barrier is the least energy, above the lowest form of one isolated interstitial, at which the hops that were found join into an endless path. The energy to make the interstitial, its binding to other defects, and zero-point motion are left out.", "The supercell has 64 atoms and repeats every 10.8 Å, with the crystal's lattice held. The interstitial is made by adding Cu⁺, against a uniform background charge, so no polaron goes with it.", "The potential's own figures, the hops' lengths and the size corrections come from structures that the learned potential PET-OMat relaxed and DFT didn't. The potential was trained on PBE, and has no notion of charge.", "Each energy has its own size correction, for the strain between the defect and its periodic copies, which the potential finds in a cell of 320 atoms.", "The limiting hop is that of DFT's path, and needn't be the one that sets the potential's own barrier.", "The search follows a limited number of forms and hops, and can miss a lower path.", "Fixed settings of the search for hops, unless a run says otherwise: BFGS relaxes the defect's forms to 0.015 eV/Å or for 150 steps, whichever comes first. Each hop is first relaxed halfway along, in up to 5 of the roomiest ways past the atoms in between. Only hops that may bear on a barrier, and a few more, get a band, by one of those ways. Another way gets one only if its middle lies below that band's top, so a lower way can be missed. A band starts with 5 to 9 images between its ends, and has springs of 1 eV/Å² and the improved tangent. FIRE moves it to 0.3 eV/Å or for 25 steps, and then, with its top image climbing and looser limits for the others, to 0.04 eV/Å or for 80 steps. A band that passes a resting place is split there. A top image that hasn't settled is then moved on its own, by BFGS. A hop is given up if its ends relax to other places, if over 0.12 eV/Å is left on its top image, or if an atom jumps over 2.2 Å between images. In a larger cell BFGS relaxes each form and saddle to 0.01 eV/Å or for 110 steps, with a saddle kept from moving along its unstable mode, or along its band if none is found. It counts as lost there if its fastest atom's distance to one of its 4 nearest neighbours changes by over 0.3 Å. Any band still running 120 minutes into the search is stopped, and so is any relaxation at 180 minutes.", "Fixed settings of the denser bands in PET-OMat: up to 12 hops that still have no saddle, and may decide the easiest path or the barrier that was asked for, get such bands from two starts, and keep the lower. Those have 7 to 35 images between their ends, whatever number the run has set, and springs of 5 eV/Å². FIRE moves them whole for up to 250 steps, and only then do their top images climb, by BFGS. They are given up 220 minutes into the search, and in this potential the search's other two limits on time are 180 minutes longer than usual.", "Fixed settings of DFT's correction of a hop: it takes up to 10 quasi-Newton steps, which start from the potential's force constants and move no atom over 0.2 Å. They end once the next is predicted to change the energy by under 0.02 eV, or 0.06 after the last that is allowed, and that change is added. A saddle whose first forces reach 0.15 eV/Å (rms) is also tested by a step off it, if any step is left.", "The values leave out spin–orbit coupling.", "The remaining notes are on the crystal's structure and ground state.", "r²SCAN can choose the wrong magnetic order, or give one to a crystal that really has none."], "caution": "Some of these results are doubtful; see the notes after them.", "structure": {"cell": {"a": 5.382, "c": 10.712}, "sites": [["Cu", "4d", 0, 0.5, 0.25], ["Co", "2a", 0, 0, 0], ["Sn", "2b", 0, 0, 0.5], ["S", "8i", 0.2369, 0.2369, 0.1315]], "relaxed_in": "r²SCAN", "starting_structure": "a measured one from the Crystallography Open Database"}, "values": {"barrier_eV": 0.17, "path_crosses_the_crystal": "along c", "hops_calculated_in_DFT": [{"between": "form A and form A", "atoms_move_by_Å": [2.67, 2.67], "saddle_above_the_lowest_form_eV": 0.17}, {"between": "form B and form B", "atoms_move_by_Å": [2.0, 2.0], "saddle_above_the_lowest_form_eV": 0.23}, {"between": "form A and form B", "length_Å": 2.77, "saddle_above_the_lowest_form_eV": 0.25}], "energy_above_the_lowest_form_eV": {"form A": 0.0, "form B": 0.09, "form C": 0.11}, "neighbours_of_the_ion_that_moves_farthest": {"at_the_limiting_saddle": "2 S at 2.17 Å and 1 Cu at 2.42 Å", "nearest_other_atom_there": "S at 2.75 Å", "nearest_S_there_had_they_not_moved": "2.03 Å"}, "size_correction_in_the_barrier_eV": -0.06, "by_the_learned_potential_alone": {"barrier_eV": 0.21, "energies_along_the_limiting_hop_without_size_correction_eV": [0.0, 0.08, 0.25, 0.3, 0.27, 0.3, 0.25, 0.07, 0.0], "limiting_hop_bows_by_Å": 0.0}}, "ground_state": {"method": "r²SCAN", "program": "dft", "energy_above_hull_meV_per_atom": 0, "magnetic_order": "antiferromagnetic"}, "notes_on_the_results": {"notes": ["As the potential relaxes it, without DFT, the interstitial can rest in several forms. Form A is at (0.00, 0.50, 0.00), with 4 S at 2.41 Å, 2 Co at 2.67 Å, 2 Sn at 2.88 Å and 2 Cu at 2.67 Å. Form B, which is 0.08 eV higher, is at (0.17, 0.17, 0.81), with 3 S at 2.22 to 2.36 Å, 1 Co at 2.48 Å and 2 Cu at 2.43 Å. Form C, which is 0.13 eV higher, is at (0.00, 0.00, 0.26), with 4 S at 2.32 to 2.40 Å, 1 Co at 2.75 Å, 1 Sn at 2.85 Å and 4 Cu at 2.69 Å.", "For the interstitial, DFT's energy is that of a structure which the potential relaxed and DFT didn't, since DFT's forces on it were already small.", "The supercell's net moment is 0.0 μB with the interstitial at rest, and 0.0 at the saddle. Each was started from one pattern of spins, and other states of the spins or orbitals, which weren't searched, could shift the barrier.", "On the potential's interstitial and saddle, r²SCAN found forces of 0.06 eV/Å (rms). Relaxing the saddle in r²SCAN moved atoms by up to 0.20 Å. That took 1 step for the saddle.", "Of 17 candidate hops, the potential has a finished band for 15. The search dropped 2 of the 17 beforehand, for lying over about 5 eV halfway or for sliding to another resting place. With no correction for the cell's size, it has the limiting hop's top at 0.30 eV. The lowest hops that this calculation left to the potential are one from form B to form C, of 1.46 Å, with its top at 0.22 eV; one from form A to form B, in which 2 atoms move together, by 2.67 and 2.00 Å, at 0.26 eV; one from form B to form B, in which 2 atoms move together, by 2.00 and 2.00 Å, at 0.30 eV.", "By the potential alone, on structures that it relaxed and with its size corrections, joining hops into one network in the ab plane takes no more than its own easiest path.", "Joining hops into one network in all three directions takes 0.23 eV without a size correction, by a calculation that rests partly on structures which only the potential relaxed.", "To the potential this lattice is squeezed, with a mean pressure of 1.5 GPa, which can shift its own values. PET-OMat takes no spins as input, and learned mostly from parallel ones.", "In the supercell the potential has 0.22 eV for the saddle that limits its own easiest path, and on the same structures, with no atom moved, a second potential, MACE-MPA-0, has 0.15 eV.", "The remaining notes are on the crystal's structure and ground state.", "Without a U, the gap in r²SCAN of a compound with moments on an open d shell can be several times too narrow."]}, "run_times": {"this_property": ["The learned potential PET-OMat, relaxations and nudged elastic bands for an interstitial's hops, then single points of the smaller cell in MACE-MPA-0 (65 atoms, at least 15 paths, minima and saddles relaxed again with 321 atoms): 13 min on 16 vCPUs (AMD EPYC).", "The learned potential PET-OMat, finite-difference Hessian to precondition DFT's steps, 6 runs (65 atoms): 38 to 55 s each on 4 vCPUs (AMD EPYC), summing to 4.9 min.", "r²SCAN single point, 11 runs (65 atoms, 9 k-points, spin-polarised, charged cell): 41 to 72 s each on 16 vCPUs (AMD EPYC), summing to 10 min.", "Together these used 6.7 vCPU-hours."]}}